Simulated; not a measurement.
{"material": "amorphous SiO₂/largely crystalline HfO₂ with an oxide layer of 75% Ce and 25% Ga", "family": "dipole layers between amorphous silica and largely crystalline hafnia", "design": {"dopant": "Ce", "codopant": "Ga", "share": 25}, "added_cations_1e14_per_cm2": {"Ce": 5.44, "Ga": 1.81}, "method": "Learned potentials made this structure. NEP89 quenched the two films, and PET-MAD relaxed them, and then, with every mass set to 25 u, melted the middle of the stack at 5000 K, held it at 3200 K for 4.5 ps, cooled it to 1400 K in 9 ps and then to 100 K, and relaxed it. r²SCAN at 500 eV (PAW, Γ point, dipole correction) then relaxed it for up to 12 steps, towards 0.12 eV/Å. Atoms tagged 0 stayed where the potentials put them, and those tagged 2 moved as one body. The undoped stacks' and crystalline oxides' values were calculated beforehand in the DFT code, with the same PAW files. A threshold shift is the vacuum step of a blank, which is the same stack with a layer of HfO₂, less this stack's.", "check_against_measurements": "This method missed its check: for six elements, differences between mean shifts were 0.32 V off, where 0.25 was allowed and predicting no change gives 0.44. That supports a large change's direction, and not its size. The other quantities are unchecked. No measured shift was compared for Ce. No measured shift was compared for Ga.", "limits": "There is no silicon channel, gate metal or fixed charge, and the layer was put at the interface by hand. The potentials have no explicit long-range electrostatics. PET-MAD's energies favour large dipoles more than r²SCAN's do, so it probably exaggerates differences between layers. The slab's free faces can set its gap. The melt's height is fixed by an assumed volume for each oxide, which the added thickness mostly repeats.", "note": "This is one small glass. Its step scatters from glass to glass by 0.6 to 1.2 V, depending on the layer, so only the mean of many is a prediction. A state's shares are as the DFT code divides it among the atoms, and another division would give other shares.", "zero_of_the_shifts": "The blank only adds HfO₂ to HfO₂, which should shift nothing, yet its vacuum step lies 0.26 ± 0.05 V from that of the stack with no layer, for an unknown cause. So the zero of these shifts is unsure by about that much, and those from the blank were mostly more negative than the measured ones.", "threshold_shift_of_all_cells_V": {"mean": -0.463, "standard_error": 0.065, "cells": 123, "mean_from_the_stack_with_no_layer": -0.201}, "r2SCAN": {"vacuum_step_hafnia_less_silica_eV": -1.299, "slab_gap_eV": 1.393, "highest_filled_state_shares": {"O": 0.94, "Si": 0.0, "Hf": 0.04, "Ce": 0.02, "Ga": 0.0}, "lowest_empty_state_shares": {"O": 0.04, "Si": 0.0, "Hf": 0.0, "Ce": 0.96, "Ga": 0.0}, "threshold_shift_V": -0.555, "largest_force_left_eV_per_angstrom": 0.118, "dopants": {"Ce": {"effective_coordination_number": 4.22, "oxygen_bond_angstrom": 2.148, "share_of_its_oxygens_on_Si": 0.09, "share_of_its_oxygens_on_Hf": 0.73}, "Ga": {"effective_coordination_number": 3.96, "oxygen_bond_angstrom": 1.86, "share_of_its_oxygens_on_Si": 0.5, "share_of_its_oxygens_on_Hf": 0.25}}, "Si_O_Si_bridges": 43, "oxygens_on_one_Si": 11, "O_O_bonds": 0}, "structure_from_the_learned_potentials": {"cell_angstrom": [10.5, 10.5, 29.0], "elements": "O O O O O O O O O O Si O O Si O Si O Si Si Si O O Si O Si Si O O O O O O O O O Si Si Si Si O O O O Si Si Si Si O O O O O O Si O Si Si Si O Si Si O O O Si O O O O O O O Hf O O Hf O O O Hf Hf O Hf O Hf Hf Hf Hf O Hf O O Hf O O O Hf Hf Hf O O O O O O O O O O O O Hf Hf O Hf Hf O O O Hf O O Hf O O O O O Hf O O O O O O Hf O O Hf O O O O Hf O Ce O O O Ga Ce O Ce O Ce O Ga O O Ce O O Ce O O O O", "tags": "00000010100110011001011100111000000101111111001101010010101110101011111111121122221111221121212211222221111222121122121111112121212212212211222211111111111111111111111", "positions_angstrom": [[5.554, 1.892, 6.033], [6.562, 4.452, 5.525], [10.26, 9.547, 7.471], [0.335, 1.472, 8.589], [4.855, 10.169, 7.398], [3.696, 0.195, 5.057], [6.446, 7.28, 11.632], [0.95, 10.071, 5.144], [0.667, 7.629, 14.698], [6.982, 8.707, 7.499], [5.445, 3.518, 6.327], [6.79, 6.813, 15.952], [0.895, 8.304, 12.118], [2.313, 3.588, 5.961], [0.058, 5.784, 7.736], [3.599, 7.01, 9.402], [1.383, 5.811, 12.918], [0.138, 5.9, 6.122], [1.889, 1.726, 8.193], [4.361, 7.194, 14.074], [4.656, 7.613, 8.303], [4.12, 6.333, 10.802], [0.238, 6.87, 16.081], [8.024, 4.011, 9.68], [2.177, 0.62, 5.517], [10.296, 10.442, 8.799], [9.05, 3.347, 16.46], [0.483, 2.116, 11.47], [8.699, 5.913, 11.582], [8.821, 9.131, 5.44], [3.919, 3.954, 5.87], [5.776, 3.847, 7.917], [0.394, 7.495, 5.772], [2.238, 0.575, 7.126], [6.264, 9.827, 5.257], [1.161, 8.294, 10.526], [7.304, 8.705, 5.885], [1.628, 2.985, 10.679], [1.015, 5.656, 9.045], [6.746, 0.16, 11.906], [8.777, 0.215, 9.296], [6.135, 5.729, 9.681], [4.932, 5.898, 13.178], [1.922, 4.316, 13.238], [7.601, 5.665, 5.967], [6.919, 4.729, 8.721], [8.055, 4.481, 11.248], [3.028, 7.799, 13.338], [7.612, 5.646, 7.59], [2.786, 8.282, 10.11], [9.173, 5.46, 5.521], [0.682, 9.676, 9.898], [2.057, 3.175, 7.508], [10.387, 9.056, 5.928], [0.557, 6.906, 9.97], [5.102, 0.3, 5.913], [5.637, 5.907, 11.271], [5.566, 8.991, 8.263], [0.937, 4.242, 9.846], [10.101, 2.536, 12.777], [8.067, 7.391, 11.96], [7.103, 7.134, 5.43], [3.035, 4.335, 14.396], [1.957, 2.213, 5.095], [1.444, 7.372, 13.312], [1.336, 4.87, 5.611], [2.578, 6.005, 8.65], [8.798, 3.308, 12.07], [2.514, 3.672, 11.86], [8.649, 8.481, 10.958], [2.519, 2.023, 9.685], [5.026, 2.577, 13.329], [3.158, 2.766, 19.138], [4.877, 1.824, 20.252], [8.927, 9.542, 19.42], [1.417, 7.164, 22.411], [6.469, 4.512, 11.759], [7.934, 4.233, 20.219], [8.417, 5.798, 23.886], [10.168, 4.499, 23.515], [4.92, 1.914, 22.414], [4.92, 5.795, 23.883], [10.241, 7.914, 19.217], [8.307, 1.57, 20.277], [3.406, 4.887, 16.398], [7.517, 4.916, 16.083], [6.666, 9.747, 23.513], [6.67, 4.502, 23.514], [1.343, 7.075, 20.304], [7.105, 8.481, 15.032], [6.666, 8.275, 22.121], [4.931, 7.027, 20.387], [1.416, 1.913, 22.415], [0.858, 9.646, 19.591], [1.416, 8.604, 23.936], [8.415, 0.546, 23.89], [4.922, 7.845, 17.542], [9.794, 4.683, 20.18], [10.165, 9.749, 23.514], [3.168, 3.024, 22.129], [10.168, 3.025, 22.127], [8.414, 8.604, 23.933], [4.921, 3.355, 23.94], [4.001, 6.884, 15.615], [8.607, 6.855, 20.272], [1.608, 1.658, 20.235], [5.198, 4.441, 19.965], [4.914, 0.545, 23.885], [10.168, 8.274, 22.124], [3.167, 8.276, 22.123], [8.189, 7.772, 13.512], [8.417, 7.163, 22.408], [3.16, 6.179, 19.768], [5.38, 8.433, 13.802], [4.916, 7.163, 22.409], [3.168, 4.499, 23.516], [5.281, 4.445, 15.84], [1.418, 5.794, 23.884], [3.165, 8.084, 18.612], [6.647, 5.949, 19.713], [7.199, 3.994, 14.315], [2.176, 3.448, 17.255], [0.197, 4.183, 17.274], [6.614, 7.631, 18.554], [8.418, 3.356, 23.94], [0.073, 7.94, 17.281], [10.165, 5.746, 21.928], [4.136, 5.88, 17.979], [8.418, 1.912, 22.415], [1.432, 5.761, 16.415], [1.417, 3.352, 23.943], [3.16, 0.497, 21.929], [10.214, 5.687, 18.568], [3.167, 5.748, 21.929], [10.163, 0.496, 21.93], [10.203, 0.962, 19.565], [4.917, 8.603, 23.937], [6.664, 0.497, 21.929], [6.428, 2.993, 19.307], [10.295, 3.131, 19.029], [1.414, 0.544, 23.888], [6.669, 5.747, 21.926], [6.67, 3.026, 22.126], [3.166, 9.75, 23.514], [6.694, 1.107, 15.215], [6.967, 10.044, 19.732], [8.46, 9.554, 15.948], [2.227, 4.439, 19.694], [5.084, 9.78, 18.735], [5.232, 4.243, 14.023], [2.951, 9.976, 19.69], [0.588, 3.468, 13.683], [6.937, 1.96, 13.21], [6.989, 4.668, 18.017], [5.079, 0.885, 16.885], [5.446, 9.291, 16.232], [7.676, 9.921, 10.45], [5.915, 9.494, 9.747], [10.212, 0.892, 17.61], [4.633, 9.458, 11.798], [3.082, 0.89, 18.095], [3.487, 0.302, 12.099], [8.782, 1.082, 16.145], [6.928, 1.219, 18.047], [9.485, 5.815, 15.989], [4.808, 2.826, 17.87], [9.314, 1.502, 13.727]]}, "structure_after_r2SCAN": {"cell_angstrom": [10.5, 10.5, 29.0], "elements": "O O O O O O O O O O Si O O Si O Si O Si Si Si O O Si O Si Si O O O O O O O O O Si Si Si Si O O O O Si Si Si Si O O O O O O Si O Si Si Si O Si Si O O O Si O O O O O O O Hf O O Hf O O O Hf Hf O Hf O Hf Hf Hf Hf O Hf O O Hf O O O Hf Hf Hf O O O O O O O O O O O O Hf Hf O Hf Hf O O O Hf O O Hf O O O O O Hf O O O O O O Hf O O Hf O O O O Hf O Ce O O O Ga Ce O Ce O Ce O Ga O O Ce O O Ce O O O O", "tags": "00000010100110011001011100111000000101111111001101010010101110101011111111121122221111221121212211222221111222121122121111112121212212212211222211111111111111111111111", "positions_angstrom": [[5.554, 1.892, 6.033], [6.562, 4.452, 5.525], [10.26, 9.547, 7.471], [0.335, 1.472, 8.589], [4.855, 10.169, 7.398], [3.696, 0.195, 5.057], [6.597, 7.263, 11.603], [0.95, 10.071, 5.144], [0.899, 7.528, 14.73], [6.982, 8.707, 7.499], [5.445, 3.518, 6.327], [7.04, 6.651, 16.001], [1.059, 8.3, 12.151], [2.313, 3.588, 5.961], [0.058, 5.784, 7.736], [3.633, 7.027, 9.438], [1.623, 5.805, 12.86], [0.138, 5.9, 6.122], [1.889, 1.726, 8.193], [4.562, 7.15, 14.096], [4.656, 7.613, 8.303], [4.208, 6.454, 10.868], [0.522, 6.706, 16.091], [8.018, 3.961, 9.653], [2.177, 0.62, 5.517], [10.296, 10.442, 8.799], [9.468, 3.157, 16.441], [0.626, 2.107, 11.444], [8.834, 5.856, 11.458], [8.821, 9.131, 5.44], [3.919, 3.954, 5.87], [5.776, 3.847, 7.917], [0.394, 7.495, 5.772], [2.238, 0.575, 7.126], [6.264, 9.827, 5.257], [1.207, 8.315, 10.536], [7.304, 8.705, 5.885], [1.734, 3.008, 10.648], [1.036, 5.676, 9.048], [6.853, 0.04, 11.945], [8.781, 0.214, 9.301], [6.115, 5.685, 9.7], [5.092, 5.858, 13.162], [2.12, 4.297, 13.199], [7.601, 5.665, 5.967], [6.919, 4.729, 8.721], [8.147, 4.427, 11.214], [3.226, 7.787, 13.399], [7.612, 5.646, 7.59], [2.816, 8.315, 10.092], [9.173, 5.46, 5.521], [0.695, 9.688, 9.907], [2.057, 3.175, 7.508], [10.387, 9.056, 5.928], [0.589, 6.934, 9.971], [5.102, 0.3, 5.913], [5.717, 5.918, 11.303], [5.566, 8.991, 8.263], [0.981, 4.254, 9.851], [10.258, 2.546, 12.74], [8.223, 7.318, 11.9], [7.103, 7.134, 5.43], [3.225, 4.257, 14.356], [1.957, 2.213, 5.095], [1.644, 7.344, 13.313], [1.336, 4.87, 5.611], [2.617, 6.001, 8.705], [8.923, 3.256, 12.019], [2.675, 3.666, 11.798], [8.781, 8.469, 10.954], [2.583, 2.019, 9.65], [5.32, 2.525, 13.319], [3.648, 2.554, 19.17], [5.393, 1.55, 20.279], [9.415, 9.293, 19.462], [1.936, 6.875, 22.44], [6.591, 4.533, 11.798], [8.446, 3.978, 20.207], [8.936, 5.509, 23.916], [10.686, 4.21, 23.545], [5.438, 1.626, 22.443], [5.438, 5.506, 23.912], [10.721, 7.653, 19.279], [8.813, 1.306, 20.298], [3.716, 4.769, 16.329], [7.877, 4.768, 16.096], [7.184, 9.458, 23.542], [7.189, 4.213, 23.543], [1.84, 6.811, 20.331], [7.391, 8.289, 15.017], [7.185, 7.986, 22.15], [5.436, 6.77, 20.41], [1.935, 1.624, 22.444], [1.349, 9.397, 19.602], [1.935, 8.315, 23.965], [8.934, 0.257, 23.92], [5.394, 7.602, 17.572], [10.321, 4.397, 20.208], [10.684, 9.46, 23.543], [3.687, 2.736, 22.159], [10.686, 2.736, 22.157], [8.933, 8.316, 23.962], [5.44, 3.066, 23.969], [4.272, 6.78, 15.631], [9.102, 6.612, 20.311], [2.121, 1.397, 20.257], [5.675, 4.187, 19.994], [5.433, 0.257, 23.915], [10.686, 7.986, 22.153], [3.686, 7.987, 22.153], [8.407, 7.576, 13.471], [8.936, 6.874, 22.438], [3.66, 5.917, 19.8], [5.622, 8.35, 13.836], [5.435, 6.874, 22.438], [3.687, 4.21, 23.545], [5.563, 4.298, 15.784], [1.937, 5.505, 23.913], [3.649, 7.847, 18.678], [7.153, 5.7, 19.742], [7.54, 3.929, 14.294], [2.62, 3.284, 17.288], [0.621, 3.939, 17.287], [7.092, 7.39, 18.591], [8.937, 3.067, 23.97], [0.457, 7.729, 17.341], [10.683, 5.457, 21.957], [4.533, 5.646, 17.966], [8.936, 1.623, 22.445], [1.694, 5.558, 16.356], [1.935, 3.064, 23.972], [3.678, 0.208, 21.958], [10.674, 5.419, 18.594], [3.686, 5.459, 21.959], [10.682, 0.208, 21.96], [10.698, 0.7, 19.554], [5.436, 8.314, 23.966], [7.183, 0.208, 21.959], [6.917, 2.742, 19.342], [10.792, 2.863, 19.035], [1.933, 0.256, 23.917], [7.188, 5.458, 21.955], [7.189, 2.737, 22.156], [3.684, 9.461, 23.543], [7.042, 1.02, 15.274], [7.451, 9.808, 19.739], [8.781, 9.38, 15.858], [2.68, 4.19, 19.759], [5.558, 9.536, 18.776], [5.628, 4.209, 13.956], [3.437, 9.739, 19.733], [0.734, 3.507, 13.622], [7.191, 1.82, 13.223], [7.416, 4.448, 18.028], [5.504, 0.685, 16.931], [5.844, 9.092, 16.277], [7.72, 9.847, 10.435], [5.948, 9.471, 9.75], [10.61, 0.641, 17.611], [4.735, 9.405, 11.841], [3.557, 0.69, 18.135], [3.615, 0.204, 12.333], [9.18, 0.893, 16.119], [7.409, 0.962, 18.089], [9.711, 5.748, 16.007], [5.313, 2.598, 17.908], [9.536, 1.452, 13.681]]}, "run_times": ["melt and quench of 2 cells with the learned potential PET-MAD, 64 runs (167 atoms): 2,063 to 5,001 s each on 4 vCPUs (AMD EPYC, Intel Xeon).", "r²SCAN relaxation, 128 runs (167 atoms): 434 to 13,799 s each on 16 vCPUs (AMD EPYC, Intel Xeon).", "HSE06 single point, 4 runs (167 atoms): 563 to 1,136 s each on 16 vCPUs (AMD EPYC, Intel Xeon)."]}